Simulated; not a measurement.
{"material": "amorphous Si₇₀Ge₃₀ oxide", "family": "silicate glasses and oxynitrides", "design": {"base": "Si", "second": "Ge", "second_percent": 30, "third": null, "third_percent": 0, "fourth": null, "fourth_percent": 0, "nitrogen": 0}, "nominal_atomic_percent": {"Ge": 10.0, "O": 66.67, "Si": 23.33}, "method": "One cell of this glass, which learned potentials quenched from the melt and DFT then relaxed. One cell's values scatter about the glass's. Springs kept the hot anions from pairing. So fast a quench leaves more disorder than a real glass has, and the composition may really crystallise or unmix. VASP then calculated the cells in r²SCAN+rVV10 at one k-point, without spin. A learned potential proposes how the ions follow a strain or a field, and directions in which it slides are pinned. That can leave one cell's modulus a fifth too high. The moduli are Voigt's averages, an upper bound. Neighbours are counted within 1.32 times the cation's usual distance to its three nearest anions, and their means are over the cations. The mean bond length averages each kind of bond's median. The formation energy is from the elements' crystals and molecules, with no correction. The electrons' responses are plain r²SCAN's. The spectrum is of independent electrons on a finer mesh, with the empty bands raised by HSE06's shift. Tauc's line is fitted where α is 30,000 to 100,000 per cm, and no gap is given where it ends well below the cells' lowest transitions. The index is at 633 nm, from ε∞ in a finite field, with that spectrum's dispersion.", "check_against_measurements": {"summary": "Against measurements on dense films and bulk glasses of oxides and oxynitrides, this method's mean error, and its root-mean-square error in a change, were: density 1% low and 5% (45 cases); Young's modulus 18% low and 21% (29 cases); index 1% high and 3% (34 cases); dielectric constant κ 3% low and 37% (76 cases); Tauc gap 13% low and 23% (31 cases, and 1 with no value). Over amorphous materials of all sorts, they were 1% high and 2% for 50 bond lengths, and 1% high and 13% for 53 coordination numbers. No formation energy or thermal conductivity was compared.", "properties": {"density": {"bar": "met", "least_change_taken_as_resolved": "12%"}, "Young's modulus": {"bar": "missed, with an error in a change of 21% (23% among films), against a bar of 11% and 64% for predicting no change", "least_change_taken_as_resolved": "26%"}, "refractive index": {"bar": "missed, with an error in a change of 4.1% among films, against a bar of 3.5% and 19% for predicting no change", "least_change_taken_as_resolved": "7%"}, "dielectric constant κ": {"bar": "missed, with an error in a change of 37% (45% among films), against a bar of 15% and 90% for predicting no change", "least_change_taken_as_resolved": "57%"}, "Tauc gap": {"bar": "missed, with an error in a change of 23%, against a bar of 9% and 39% for predicting no change", "least_change_taken_as_resolved": "26%"}, "mean bond length": {"bar": "missed, with an error in a change of 2.7% among films, against a bar of 2% and 22% for predicting no change", "least_change_taken_as_resolved": "4%"}, "mean coordination number": {"bar": "missed, with an error in a change of 13% (15% among films), against a bar of 10% and 69% for predicting no change", "least_change_taken_as_resolved": "17%"}}}, "atoms_in_the_cell": {"Ge": 10, "O": 66, "Si": 23}, "density_g_per_cm3": 2.566, "youngs_modulus_gpa": 53.291, "mean_coordination": 4.0, "mean_bond_length_angstrom": 1.659, "formation_energy_ev_per_atom": -2.574, "static_dielectric_constant": 4.046, "refractive_index": 1.49, "tauc_gap_ev": 5.767, "bulk_modulus_gpa": 36.98, "shear_modulus_gpa": 21.15, "electronic_dielectric_constant": 2.194, "hse06_gap_between_levels_at_gamma_ev": 6.049, "failures": [], "structure_from_the_learned_potential": {"cubic_cell_side_angstrom": 11.658, "positions_angstrom": {"Ge": [[7.571, 1.171, 5.532], [3.434, 3.394, 1.29], [8.389, 2.405, 11.507], [6.979, 6.088, 8.47], [9.807, 4.95, 7.944], [10.326, 2.518, 6.326], [5.577, 4.217, 10.797], [2.394, 5.763, 3.398], [7.536, 9.181, 8.715], [10.169, 9.466, 7.692]], "O": [[10.133, 5.664, 9.472], [5.721, 2.105, 8.408], [8.254, 6.35, 5.269], [10.75, 8.876, 9.229], [7.225, 10.89, 0.881], [5.997, 1.894, 5.781], [9.357, 8.302, 6.684], [4.037, 3.065, 4.425], [5.802, 5.158, 4.719], [9.387, 11.211, 2.221], [11.434, 5.452, 11.59], [7.557, 9.507, 3.101], [5.184, 8.779, 2.346], [9.994, 6.659, 2.278], [3.579, 0.763, 9.397], [8.684, 1.997, 6.585], [8.226, 1.26, 3.93], [4.25, 3.661, 9.814], [11.396, 1.251, 5.669], [3.544, 1.7, 6.998], [6.09, 5.642, 9.916], [2.495, 2.82, 11.591], [4.836, 4.333, 0.747], [7.843, 7.502, 9.06], [8.056, 4.794, 7.955], [2.471, 4.475, 2.247], [0.73, 9.247, 11.323], [5.529, 11.288, 8.058], [10.772, 3.45, 4.852], [10.439, 5.923, 6.642], [3.107, 5.388, 4.965], [0.95, 7.187, 9.743], [11.442, 10.287, 6.872], [8.782, 10.34, 8.241], [8.408, 0.801, 10.753], [7.321, 7.099, 2.128], [3.148, 9.53, 3.952], [5.834, 0.48, 10.595], [3.571, 1.921, 2.222], [8.96, 8.786, 1.022], [10.592, 7.616, 4.55], [10.786, 1.539, 3.016], [6.443, 9.097, 7.352], [3.322, 7.117, 2.892], [8.841, 6.158, 0.088], [1.73, 6.97, 0.54], [1.362, 0.46, 7.956], [7.322, 11.178, 5.989], [2.328, 10.387, 6.26], [10.624, 3.409, 7.791], [1.97, 2.785, 8.945], [6.873, 3.104, 11.05], [1.552, 9.599, 8.728], [2.091, 5.048, 10.328], [6.197, 7.707, 4.525], [8.642, 2.092, 1.541], [2.702, 9.226, 1.431], [9.574, 3.61, 11.065], [7.133, 9.94, 10.217], [3.275, 0.458, 4.401], [0.31, 8.39, 2.256], [4.693, 4.0, 6.739], [1.509, 2.321, 3.921], [6.153, 6.46, 6.964], [0.695, 6.07, 3.509], [4.862, 10.423, 5.643]], "Si": [[7.197, 11.355, 10.994], [2.674, 3.571, 10.168], [0.609, 8.762, 9.763], [5.179, 0.749, 9.158], [8.767, 7.181, 1.361], [2.585, 1.432, 8.297], [6.544, 8.236, 3.037], [1.336, 8.493, 0.979], [6.027, 10.526, 6.722], [4.41, 4.442, 5.194], [6.624, 6.404, 5.402], [9.943, 5.195, 11.009], [8.31, 10.09, 1.787], [11.611, 2.14, 4.269], [5.025, 2.432, 6.974], [9.664, 7.03, 5.737], [1.276, 10.584, 7.451], [3.382, 10.651, 5.069], [11.259, 7.196, 3.128], [9.253, 1.111, 2.678], [3.087, 1.926, 3.777], [3.605, 8.68, 2.668], [1.111, 6.132, 10.96]]}}, "structure_relaxed_by_dft": {"cubic_cell_side_angstrom": 11.626, "positions_angstrom": {"Ge": [[7.559, 1.168, 5.519], [3.418, 3.375, 1.277], [8.377, 2.384, 11.455], [6.963, 6.066, 8.447], [9.789, 4.94, 7.929], [10.314, 2.514, 6.321], [5.56, 4.195, 10.759], [2.393, 5.753, 3.38], [7.514, 9.148, 8.703], [10.12, 9.451, 7.664]], "O": [[10.106, 5.67, 9.451], [5.717, 2.091, 8.387], [8.229, 6.329, 5.242], [10.693, 8.861, 9.207], [7.209, 10.862, 0.899], [5.986, 1.899, 5.759], [9.299, 8.288, 6.663], [4.031, 3.057, 4.409], [5.792, 5.137, 4.695], [9.388, 11.175, 2.219], [11.404, 5.435, 11.571], [7.562, 9.477, 3.117], [5.181, 8.786, 2.336], [9.963, 6.635, 2.277], [3.561, 0.767, 9.369], [8.669, 1.998, 6.575], [8.207, 1.255, 3.915], [4.236, 3.632, 9.774], [11.375, 1.244, 5.653], [3.532, 1.698, 6.972], [6.06, 5.631, 9.888], [2.473, 2.801, 11.549], [4.829, 4.308, 0.746], [7.842, 7.47, 9.042], [8.036, 4.763, 7.933], [2.455, 4.466, 2.225], [0.702, 9.236, 11.297], [5.516, 11.242, 8.043], [10.757, 3.456, 4.848], [10.415, 5.919, 6.627], [3.099, 5.383, 4.95], [0.934, 7.172, 9.722], [11.402, 10.252, 6.831], [8.742, 10.335, 8.226], [8.389, 0.779, 10.707], [7.29, 7.077, 2.132], [3.129, 9.481, 3.95], [5.81, 0.468, 10.581], [3.578, 1.903, 2.207], [8.936, 8.755, 1.019], [10.562, 7.615, 4.542], [10.763, 1.551, 3.004], [6.426, 9.051, 7.332], [3.34, 7.092, 2.86], [8.803, 6.123, 0.094], [1.722, 6.969, 0.552], [1.339, 0.463, 7.929], [7.317, 11.143, 5.982], [2.333, 10.357, 6.253], [10.62, 3.4, 7.79], [1.947, 2.791, 8.903], [6.861, 3.087, 11.003], [1.528, 9.578, 8.704], [2.104, 5.048, 10.317], [6.163, 7.696, 4.521], [8.618, 2.08, 1.524], [2.694, 9.221, 1.425], [9.562, 3.59, 11.013], [7.107, 9.89, 10.212], [3.268, 0.448, 4.388], [0.3, 8.389, 2.26], [4.679, 3.996, 6.727], [1.516, 2.322, 3.907], [6.131, 6.433, 6.944], [0.696, 6.065, 3.497], [4.862, 10.394, 5.619]], "Si": [[7.175, 11.312, 10.975], [2.659, 3.563, 10.13], [0.584, 8.745, 9.74], [5.165, 0.74, 9.14], [8.734, 7.152, 1.359], [2.564, 1.434, 8.268], [6.527, 8.223, 3.037], [1.322, 8.494, 0.982], [6.02, 10.484, 6.706], [4.399, 4.433, 5.18], [6.603, 6.387, 5.383], [9.917, 5.177, 10.982], [8.303, 10.061, 1.794], [11.589, 2.144, 4.256], [5.015, 2.427, 6.957], [9.63, 7.018, 5.719], [1.26, 10.556, 7.423], [3.378, 10.612, 5.055], [11.223, 7.187, 3.123], [9.237, 1.109, 2.665], [3.088, 1.914, 3.761], [3.602, 8.663, 2.651], [1.11, 6.123, 10.941]]}}, "run_times": ["melt and quench on the learned potential PET-MAD-S 1.6, 6 runs (99 to 102 atoms): 3,506 to 9,438 s each on 4 vCPUs (AMD EPYC, Intel Xeon).", "r²SCAN+rVV10 relaxation in VASP, 6 runs (99 to 102 atoms): 365 to 1,252 s each on 16 vCPUs (AMD EPYC, Intel Xeon).", "r²SCAN response to a field in VASP, 4 runs (99 to 102 atoms): 1,110 to 1,811 s each on 16 vCPUs (AMD EPYC, Intel Xeon).", "r²SCAN response to a field in VASP (again, by damped steps, as the Born charges had missed their sum rule), 3 runs (99 to 102 atoms): 1,234 to 3,696 s each on 16 vCPUs (AMD EPYC).", "r²SCAN+rVV10 force constants in VASP, 4 runs (99 to 102 atoms): 768 to 1,314 s each on 16 vCPUs (AMD EPYC, Intel Xeon).", "r²SCAN+rVV10 elastic constants in VASP, 6 runs (99 to 102 atoms): 1,489 to 3,454 s each on 16 vCPUs (AMD EPYC, Intel Xeon).", "HSE06 levels in VASP, 4 runs (99 to 102 atoms): 189 to 420 s each on 16 vCPUs (AMD EPYC, Intel Xeon).", "r²SCAN optical spectrum in VASP, 4 runs (99 to 102 atoms): 503 to 1,404 s each on 16 vCPUs (AMD EPYC, Intel Xeon)."]}